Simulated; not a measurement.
{"formula": "SrMn3(P2O7)2", "space_group": "P2_1/c", "property": "magnetic ordering temperature, exchange couplings and magnons", "method": {"name": "r²SCAN+U (U = 1.7 eV on Mn) fit to collinear orders' energies, with a classical Monte Carlo", "program": "The DFT code and UppASD 6.0.2", "known_error": "On oxides and fluorides with a U it was mostly too low, and came within a quarter of the measured ordering temperature for 7 of 9 in our first test but only 1 of 11 in a second, where it gave 0.1 to 2 times the measured one, and it was far too high for a ferromagnetic iodide."}, "notes": ["These values belong to the calculated collinear order, which may well not be the real one, and another order would have others.", "The couplings are from the energies of collinear orders, with the relaxed crystal held. 22 runs were made, in cells of up to 88 atoms. The k-meshes have 12 to 27 points.", "The model leaves out anisotropy, which can hold a collinear order against a small gain.", "The Curie–Weiss temperature is much rougher than an ordering temperature, and can have the wrong sign where couplings compete.", "A coupling's neighbours are the number of such pairs that an atom of its first site has, on average.", "With the same couplings, quantum spins S would have mean-field and Curie–Weiss temperatures (S + 1)/S times as large as these classical ones.", "With a U the couplings and magnons may still be too strong. Classical spins order too low, which can hide that in the temperature.", "An element's sites are numbered as they come in the structure.", "The remaining notes are on the crystal's structure and ground state.", "In our tests on oxides of divalent Mn or Ni, the gap in r²SCAN with a U was mostly too narrow, by up to 1.8 eV.", "r²SCAN+U can choose the wrong magnetic order, or give one to a crystal that really has none."], "caution": "Some of these results are doubtful; see the notes after them.", "structure": {"cell": {"a": 7.69, "b": 7.819, "c": 9.662, "beta": 111.68}, "sites": [["Sr", "2a", 0, 0, 0], ["Mn", "2b", 0.5, 0, 0], ["Mn", "4e", 0.3078, 0.1201, 0.4668], ["P", "4e", 0.106, 0.061, 0.7044], ["P", "4e", 0.3803, 0.7044, 0.1925], ["O", "4e", 0.0889, 0.5212, 0.8], ["O", "4e", 0.1213, 0.1833, 0.5884], ["O", "4e", 0.1819, 0.6227, 0.1776], ["O", "4e", 0.2298, 0.117, 0.864], ["O", "4e", 0.3309, 0.8735, 0.1113], ["O", "4e", 0.4666, 0.5815, 0.1132], ["O", "4e", 0.4907, 0.7143, 0.359]], "relaxed_in": "r²SCAN+U (U = 1.7 eV on Mn)", "starting_structure": "a measured one from the Crystallography Open Database"}, "values": {"curie_temperature_K": null, "mean_field_temperature_K": 11, "curie_weiss_temperature_K": -15, "model_keeps_the_order": false, "magnon_bandwidth_meV": null, "mean_spins_with_what_they_induce_μB": {"Mn1": 5.0, "Mn2": 5.0}, "chief_couplings": [{"pair": "Mn1–Mn2", "distance_Å": 3.28, "neighbours": 2, "spins": "opposed", "J_meV": -1.3}, {"pair": "Mn1–Mn2", "distance_Å": 4.9, "neighbours": 2, "spins": "opposed", "J_meV": -0.73}, {"pair": "Mn1–Mn2", "distance_Å": 5.04, "neighbours": 2, "spins": "opposed", "J_meV": 0.02}, {"pair": "Mn1–Mn2", "distance_Å": 5.32, "neighbours": 2, "spins": "opposed", "J_meV": -0.01}, {"pair": "Mn1–Mn2", "distance_Å": 6.25, "neighbours": 2, "spins": "opposed", "J_meV": -0.38}, {"pair": "Mn1–Mn2", "distance_Å": 7.0, "neighbours": 2, "spins": "opposed", "J_meV": -0.01}, {"pair": "Mn2–Mn2", "distance_Å": 3.36, "neighbours": 1, "spins": "parallel", "J_meV": 0.55}, {"pair": "Mn2–Mn2", "distance_Å": 5.24, "neighbours": 2, "spins": "parallel", "J_meV": -0.11}, {"pair": "Mn2–Mn2", "distance_Å": 5.35, "neighbours": 1, "spins": "parallel", "J_meV": -0.4}, {"pair": "Mn2–Mn2", "distance_Å": 6.37, "neighbours": 2, "spins": "parallel", "J_meV": -0.14}, {"pair": "Mn2–Mn2", "distance_Å": 6.48, "neighbours": 2, "spins": "parallel", "J_meV": -0.12}, {"pair": "Mn1–Mn1", "distance_Å": 6.21, "neighbours": 4, "spins": "parallel", "J_meV": -0.12}]}, "ground_state": {"method": "r²SCAN+U", "program": "dft", "energy_above_hull_meV_per_atom": 0, "magnetic_order": "ferrimagnetic", "kind_of_order_is_decided_in_this_method": false}, "notes_on_the_results": {"notes": ["They are fitted to E = −Σ J e·e over pairs of unit vectors, so a positive J favours parallel spins. There are 14 couplings, out to 7.1 Å, which take in those of longer bonds. Of the couplings, 2 are too small to tell from none, and taken as none. The fit misses the energies by 0.01 meV per spin, where those energies span 3.2 meV per spin.", "All of one atom's couplings add up to: Mn1 +4.33, Mn2 +1.80 meV. In such a sum each counts as positive where it favours this order. In the model, parallel spins lie 3.2 meV per spin above this order, with the structure held.", "Cooled in UppASD, the model ends in a spiral or canted state, 0.01 meV per spin below this order. That gain is 0.9% of the cooled state's energy. In that state the Mn2–Mn2 pairs at 5.35 Å that are parallel in this order have a mean cosine of +0.01, and the Mn1–Mn2 pairs at 6.25 Å that are opposed in this order have a mean cosine of −0.52.", "In a classical Monte Carlo (UppASD) the cooled state orders at 4.2 K, against 11 K in mean field. Since that state isn't the collinear order that was calculated, only the mean-field figure, which is nearly the same for both, is given as a value. In a ferrimagnet the Curie–Weiss temperature describes only the susceptibility far above the transition, and says little about the transition itself.", "The remaining notes are on the crystal's structure and ground state.", "The magnetic order is undecided, since the lowest states are too close to rank with confidence.", "The gap depends on the order: in r²SCAN+U and on the same k-points, another state, with opposed spins and no net moment, has a gap that is 0.10 eV wider."]}, "run_times": {"this_property": ["r²SCAN+U single point, 22 runs (spin-polarised): from 15 s (44 atoms, 3×3×3 k-mesh) to 52 s (88 atoms, 12 k-points) on 16 vCPUs (AMD EPYC), summing to 11 min.", "UppASD, classical Heisenberg Monte Carlo temperature scan with the model's ground state (6 spins and 44 couplings per cell, supercells of some thousands of spins): 29 s on 16 vCPUs (Intel Xeon).", "Together these used 3.2 vCPU-hours."]}}